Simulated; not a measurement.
{"material": "amorphous SiO₂/largely crystalline HfO₂ with an oxide layer of 50% Ca and 50% Pb", "family": "dipole layers between amorphous silica and largely crystalline hafnia", "design": {"dopant": "Ca", "codopant": "Pb", "share": 50}, "added_cations_1e14_per_cm2": {"Ca": 3.63, "Pb": 3.63}, "method": "Learned potentials made this structure. NEP89 quenched the two films, and PET-MAD relaxed them, and then, with every mass set to 25 u, melted the middle of the stack at 5000 K, held it at 3200 K for 4.5 ps, cooled it to 1400 K in 9 ps and then to 100 K, and relaxed it. r²SCAN at 500 eV (PAW, Γ point, dipole correction) then relaxed it for up to 12 steps, towards 0.12 eV/Å. Atoms tagged 0 stayed where the potentials put them, and those tagged 2 moved as one body. The undoped stacks' and crystalline oxides' values were calculated beforehand in the DFT code, with the same PAW files. A threshold shift is the vacuum step of a blank, which is the same stack with a layer of HfO₂, less this stack's.", "check_against_measurements": "This method missed its check: for six elements, differences between mean shifts were 0.32 V off, where 0.25 was allowed and predicting no change gives 0.44. That supports a large change's direction, and not its size. The other quantities are unchecked. No measured shift was compared for Ca. No measured shift was compared for Pb.", "limits": "There is no silicon channel, gate metal or fixed charge, and the layer was put at the interface by hand. The potentials have no explicit long-range electrostatics. PET-MAD's energies favour large dipoles more than r²SCAN's do, so it probably exaggerates differences between layers. The slab's free faces can set its gap. The melt's height is fixed by an assumed volume for each oxide, which the added thickness mostly repeats.", "note": "This is one small glass. Its step scatters from glass to glass by 0.6 to 1.2 V, depending on the layer, so only the mean of many is a prediction. A state's shares are as the DFT code divides it among the atoms, and another division would give other shares.", "zero_of_the_shifts": "The blank only adds HfO₂ to HfO₂, which should shift nothing, yet its vacuum step lies 0.26 ± 0.05 V from that of the stack with no layer, for an unknown cause. So the zero of these shifts is unsure by about that much, and those from the blank were mostly more negative than the measured ones.", "threshold_shift_of_all_cells_V": {"mean": -0.841, "standard_error": 0.073, "cells": 128, "mean_from_the_stack_with_no_layer": -0.576}, "r2SCAN": {"vacuum_step_hafnia_less_silica_eV": -0.421, "slab_gap_eV": 3.404, "highest_filled_state_shares": {"O": 0.95, "Si": 0.01, "Hf": 0.02, "Pb": 0.0, "Ca": 0.02}, "lowest_empty_state_shares": {"O": 0.38, "Si": 0.03, "Hf": 0.0, "Pb": 0.53, "Ca": 0.06}, "threshold_shift_V": -1.129, "largest_force_left_eV_per_angstrom": 0.117, "dopants": {"Ca": {"effective_coordination_number": 4.44, "oxygen_bond_angstrom": 2.33, "share_of_its_oxygens_on_Si": 0.33, "share_of_its_oxygens_on_Hf": 0.8}, "Pb": {"effective_coordination_number": 3.86, "oxygen_bond_angstrom": 2.377, "share_of_its_oxygens_on_Si": 0.53, "share_of_its_oxygens_on_Hf": 0.67}}, "Si_O_Si_bridges": 42, "oxygens_on_one_Si": 12, "O_O_bonds": 0}, "structure_from_the_learned_potentials": {"cell_angstrom": [10.5, 10.5, 29.0], "elements": "O O Si O O O O O O O Si O O O Si Si O O Si Si O O Si Si O O Si O Si Si O Si Si Si Si Si O Si Si O Si O Si O O O O O Si O O O O O O Si O O O O O O O Si O O Si O O O O O Hf O O Hf O O O O O Hf Hf Hf O Hf O O O O Hf O O O Hf O O Hf Hf O O O O O O O Hf O O O Hf Hf Hf O O O O O O O O Hf O O O Hf Hf Hf O Hf O Hf O O Hf O O O O Hf Hf Hf O O Pb O Ca Pb Ca Pb O O O Ca Pb O O Ca O O", "tags": "0101110100101101000010010111110001110000000001010000111101111101111110002112122122111122222122111122112112122111211221212211211212222112112212211111111111111111", "positions_angstrom": [[8.918, 8.432, 8.286], [3.001, 8.248, 14.368], [9.775, 1.052, 7.052], [10.271, 4.814, 18.099], [9.912, 8.406, 10.809], [3.677, 10.328, 12.709], [4.837, 8.443, 7.884], [9.285, 4.758, 15.745], [6.283, 1.078, 8.499], [0.777, 1.049, 6.464], [10.112, 6.076, 15.209], [5.702, 6.305, 5.455], [1.324, 9.012, 12.609], [4.806, 6.599, 9.868], [7.134, 6.383, 6.327], [0.216, 9.604, 11.609], [3.78, 4.45, 5.2], [2.109, 9.531, 5.34], [1.842, 8.138, 6.181], [5.511, 2.351, 7.854], [9.675, 3.126, 13.387], [2.535, 3.349, 7.154], [4.111, 5.93, 5.851], [9.213, 5.239, 9.868], [6.579, 3.515, 7.631], [9.675, 10.467, 12.479], [0.586, 1.28, 9.774], [3.831, 5.173, 11.98], [10.124, 3.807, 16.777], [9.407, 7.566, 9.532], [4.159, 5.885, 7.475], [8.142, 3.76, 7.353], [2.794, 3.078, 8.723], [4.529, 1.22, 12.424], [2.88, 3.902, 11.555], [10.443, 4.341, 12.693], [8.94, 2.442, 6.752], [2.239, 0.499, 6.038], [9.228, 8.556, 6.695], [8.087, 7.658, 5.926], [5.133, 6.892, 8.318], [8.111, 5.044, 6.328], [3.501, 2.99, 5.889], [4.367, 2.756, 8.922], [4.866, 2.257, 6.379], [1.018, 10.362, 10.434], [2.849, 6.98, 5.532], [8.215, 6.572, 10.163], [3.508, 9.333, 8.213], [3.264, 0.193, 7.319], [6.653, 6.576, 7.87], [2.259, 8.384, 7.75], [10.332, 6.243, 9.163], [1.566, 4.166, 12.49], [3.535, 2.497, 12.041], [2.922, 8.882, 12.882], [0.204, 7.961, 6.238], [2.509, 4.092, 9.98], [6.644, 9.401, 10.134], [5.85, 6.767, 12.33], [3.446, 7.763, 11.814], [5.465, 1.533, 13.714], [8.663, 4.085, 8.864], [5.643, 0.097, 9.778], [4.074, 10.044, 9.573], [0.022, 2.28, 10.861], [4.533, 6.592, 11.466], [1.905, 1.797, 9.048], [9.644, 4.733, 11.323], [9.102, 10.183, 6.443], [2.8, 1.732, 5.107], [9.939, 0.973, 8.672], [10.312, 8.023, 23.466], [6.595, 0.23, 18.227], [5.079, 2.003, 16.664], [6.812, 2.775, 23.469], [1.666, 5.048, 20.076], [1.565, 4.068, 23.841], [3.312, 1.3, 22.079], [6.935, 5.286, 18.13], [10.31, 9.275, 21.883], [3.312, 2.774, 23.467], [4.777, 1.232, 18.609], [10.375, 9.018, 19.838], [0.766, 9.416, 15.789], [3.012, 2.704, 16.382], [8.562, 1.63, 23.893], [3.312, 6.551, 22.081], [6.813, 6.55, 22.081], [8.561, 9.318, 23.841], [8.562, 5.438, 22.368], [2.746, 7.919, 17.655], [10.313, 6.552, 22.077], [1.561, 1.628, 23.891], [9.571, 8.897, 16.565], [8.524, 10.473, 20.154], [8.543, 7.891, 20.147], [1.552, 6.353, 18.261], [3.312, 8.024, 23.468], [5.062, 1.628, 23.892], [1.517, 10.293, 20.279], [1.558, 7.744, 19.845], [10.312, 1.301, 22.08], [8.395, 10.465, 16.202], [7.389, 8.043, 17.944], [5.063, 6.878, 23.893], [8.511, 6.478, 18.682], [6.811, 9.274, 21.884], [10.311, 4.025, 21.886], [5.479, 1.037, 11.115], [6.796, 9.108, 19.704], [8.496, 0.963, 18.224], [6.814, 8.023, 23.468], [4.981, 0.006, 20.258], [10.197, 7.549, 18.099], [5.058, 4.069, 23.841], [8.559, 4.07, 23.843], [5.03, 8.102, 19.52], [6.812, 1.301, 22.081], [3.045, 2.603, 18.419], [8.564, 6.878, 23.893], [5.062, 0.188, 22.368], [9.145, 7.345, 15.336], [10.072, 10.169, 18.195], [3.312, 4.024, 21.883], [3.527, 4.198, 19.681], [6.83, 4.077, 19.765], [1.561, 0.188, 22.366], [5.106, 5.29, 20.267], [5.062, 5.438, 22.368], [5.061, 9.318, 23.841], [8.561, 0.189, 22.368], [6.812, 4.023, 21.885], [3.352, 10.361, 18.126], [3.194, 9.065, 19.697], [1.56, 9.319, 23.839], [1.088, 3.352, 16.224], [8.513, 5.206, 20.269], [3.312, 9.273, 21.884], [10.312, 2.774, 23.469], [2.933, 9.371, 16.228], [1.561, 5.438, 22.368], [1.561, 6.878, 23.893], [5.203, 2.823, 19.718], [8.608, 1.863, 11.796], [1.024, 6.218, 16.031], [5.782, 3.35, 14.941], [7.346, 8.327, 11.945], [6.156, 0.08, 15.708], [0.034, 3.159, 19.844], [3.313, 5.35, 18.038], [2.618, 0.911, 15.6], [3.773, 4.096, 15.172], [2.545, 5.824, 14.298], [0.283, 1.022, 14.853], [9.351, 2.416, 17.015], [8.105, 2.595, 19.34], [5.17, 7.022, 17.604], [4.848, 8.964, 16.173], [0.033, 5.7, 13.658]]}, "structure_after_r2SCAN": {"cell_angstrom": [10.5, 10.5, 29.0], "elements": "O O Si O O O O O O O Si O O O Si Si O O Si Si O O Si Si O O Si O Si Si O Si Si Si Si Si O Si Si O Si O Si O O O O O Si O O O O O O Si O O O O O O O Si O O Si O O O O O Hf O O Hf O O O O O Hf Hf Hf O Hf O O O O Hf O O O Hf O O Hf Hf O O O O O O O Hf O O O Hf Hf Hf O O O O O O O O Hf O O O Hf Hf Hf O Hf O Hf O O Hf O O O O Hf Hf Hf O O Pb O Ca Pb Ca Pb O O O Ca Pb O O Ca O O", "tags": "0101110100101101000010010111110001110000000001010000111101111101111110002112122122111122222122111122112112122111211221212211211212222112112212211111111111111111", "positions_angstrom": [[8.918, 8.432, 8.286], [2.867, 8.285, 14.279], [9.775, 1.052, 7.052], [9.934, 4.941, 17.875], [9.754, 8.434, 10.85], [3.592, 10.367, 12.639], [4.837, 8.443, 7.884], [8.97, 4.921, 15.517], [6.283, 1.078, 8.499], [0.777, 1.049, 6.464], [9.826, 6.226, 15.005], [5.702, 6.305, 5.455], [1.242, 9.003, 12.525], [4.823, 6.606, 9.864], [7.134, 6.383, 6.327], [0.124, 9.633, 11.575], [3.78, 4.45, 5.2], [2.109, 9.531, 5.34], [1.842, 8.138, 6.181], [5.511, 2.351, 7.854], [9.63, 3.164, 13.305], [2.535, 3.349, 7.154], [4.111, 5.93, 5.851], [9.154, 5.271, 9.839], [6.579, 3.515, 7.631], [9.596, 10.548, 12.402], [0.604, 1.277, 9.756], [3.808, 5.194, 11.915], [9.81, 3.956, 16.544], [9.326, 7.581, 9.56], [4.159, 5.885, 7.475], [8.142, 3.76, 7.353], [2.794, 3.078, 8.723], [4.412, 1.282, 12.359], [2.804, 3.967, 11.506], [10.366, 4.404, 12.626], [8.94, 2.442, 6.752], [2.239, 0.499, 6.038], [9.228, 8.556, 6.695], [8.087, 7.658, 5.926], [5.133, 6.892, 8.318], [8.111, 5.044, 6.328], [3.501, 2.99, 5.889], [4.367, 2.756, 8.922], [4.866, 2.257, 6.379], [0.958, 10.328, 10.382], [2.849, 6.98, 5.532], [8.133, 6.569, 10.136], [3.508, 9.333, 8.213], [3.264, 0.193, 7.319], [6.653, 6.576, 7.87], [2.259, 8.384, 7.75], [10.288, 6.285, 9.192], [1.49, 4.304, 12.418], [3.383, 2.522, 11.956], [2.84, 8.915, 12.798], [0.204, 7.961, 6.238], [2.458, 4.135, 9.919], [6.643, 9.456, 10.189], [5.81, 6.812, 12.34], [3.412, 7.8, 11.748], [5.314, 1.663, 13.642], [8.663, 4.085, 8.864], [5.625, 0.118, 9.787], [4.064, 10.04, 9.572], [0.066, 2.301, 10.831], [4.507, 6.622, 11.454], [1.937, 1.773, 9.046], [9.537, 4.698, 11.266], [9.102, 10.183, 6.443], [2.8, 1.732, 5.107], [9.939, 0.973, 8.672], [9.92, 8.169, 23.224], [6.254, 0.385, 17.99], [4.763, 2.183, 16.494], [6.419, 2.921, 23.226], [1.29, 5.2, 19.843], [1.172, 4.214, 23.598], [2.919, 1.446, 21.836], [6.563, 5.403, 17.867], [9.918, 9.42, 21.64], [2.919, 2.92, 23.224], [4.423, 1.376, 18.402], [9.991, 9.156, 19.609], [0.519, 9.509, 15.566], [2.717, 2.878, 16.191], [8.17, 1.775, 23.65], [2.919, 6.696, 21.838], [6.42, 6.696, 21.838], [8.168, 9.464, 23.598], [8.17, 5.583, 22.125], [2.411, 8.066, 17.481], [9.92, 6.698, 21.834], [1.168, 1.773, 23.648], [9.308, 9.034, 16.305], [8.165, 10.626, 19.902], [8.156, 8.042, 19.91], [1.177, 6.489, 18.057], [2.92, 8.17, 23.225], [4.669, 1.774, 23.65], [1.124, 10.44, 20.036], [1.157, 7.886, 19.628], [9.919, 1.447, 21.837], [8.108, 10.585, 15.947], [6.962, 8.166, 17.731], [4.67, 7.024, 23.65], [8.109, 6.636, 18.444], [6.418, 9.419, 21.641], [9.918, 4.171, 21.644], [5.41, 1.097, 11.084], [6.41, 9.254, 19.464], [8.158, 1.097, 17.992], [6.421, 8.168, 23.225], [4.621, 0.156, 20.024], [9.806, 7.675, 17.854], [4.665, 4.214, 23.598], [8.166, 4.216, 23.6], [4.646, 8.257, 19.318], [6.42, 1.446, 21.838], [2.682, 2.727, 18.208], [8.172, 7.023, 23.65], [4.669, 0.333, 22.125], [8.867, 7.508, 15.022], [9.731, 10.294, 17.948], [2.919, 4.17, 21.64], [3.153, 4.336, 19.452], [6.451, 4.222, 19.52], [1.168, 0.334, 22.123], [4.721, 5.44, 20.01], [4.669, 5.584, 22.126], [4.669, 9.464, 23.598], [8.168, 0.335, 22.125], [6.419, 4.169, 21.642], [2.974, 10.524, 17.926], [2.802, 9.201, 19.474], [1.167, 9.464, 23.596], [0.781, 3.537, 15.97], [8.116, 5.361, 20.022], [2.92, 9.418, 21.641], [9.92, 2.92, 23.226], [2.64, 9.539, 16.079], [1.168, 5.584, 22.126], [1.168, 7.023, 23.65], [4.833, 2.973, 19.494], [8.58, 1.957, 11.64], [0.697, 6.391, 15.872], [5.552, 3.541, 14.861], [7.276, 8.424, 12.053], [5.867, 0.236, 15.542], [-0.338, 3.284, 19.608], [2.916, 5.457, 17.785], [2.346, 1.084, 15.398], [3.536, 4.266, 15.021], [2.3, 5.973, 14.236], [0.004, 1.203, 14.747], [9.042, 2.56, 16.78], [7.734, 2.746, 19.076], [4.784, 7.149, 17.41], [4.55, 9.155, 16.054], [-0.137, 5.803, 13.504]]}, "run_times": ["melt and quench of 2 cells with the learned potential PET-MAD, 64 runs (160 atoms): 2,418 to 5,605 s each on 4 vCPUs (AMD EPYC, Intel Xeon).", "r²SCAN relaxation, 128 runs (160 atoms): 101 to 1,026 s each on 16 vCPUs (AMD EPYC, Intel Xeon).", "HSE06 single point, 4 runs (160 atoms): 413 to 654 s each on 16 vCPUs (AMD EPYC)."]}